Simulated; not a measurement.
{"what": "the B 1s, O 1s and Si 2p XPS lines at a defect", "defect": "a dangling bond on Si, backed by two Si and one O", "passivant": "B in place of the Si", "place": "0.5 Å into the Si from interface 1, the upper (001) face of Si under HfO₂", "stack": "HfO₂ on Si(001)", "series": ["XPS lines: one dangling bond's passivants (at H113, a dangling bond on Si, backed by two Si and one O) in a stack of HfO₂ on Si(001), by the passivant", "XPS lines: B in place of the Si on the dangling bonds in a stack of HfO₂ on Si(001)"], "model": "The clean cell has 237 atoms and is 10.9 × 10.9 Å in the plane. It repeats 17 Å of Si and 14 Å of amorphous HfO₂, with no vacuum. The cell is a periodic stack of 17 Å of Si(001), at its own r²SCAN lattice in the plane, and 14 Å of amorphous HfO₂, of about 10.0 g/cm³. The channel's two faces have 24 Si–O and 4 Si–H bonds, and 2 Si–Si between their own atoms. The film has just enough oxygen to close every shell. The learned potentials NEP89 and PET-MAD melted the film and cooled it over about 160 ps, with restraints that kept the faces' chosen bonds, the layers and a small dipole, and kept it from crystallising. It was chosen from several such quenches for a clean gap and a weak field in the channel, in r²SCAN. r²SCAN made and undid 24 defects in it, to let it settle, and relaxed its atoms and its period. A real interface has many local structures, and this is only one model.", "method": "XPS binding energies by ΔSCF in VASP 6.6.1, with plane waves to 420 eV and PAW potentials, in the screened hybrid HSE06, the meta-GGA r²SCAN and the GGA PBEsol, each self-consistent. A binding energy is the total energy with one core electron taken from one atom, less the ground state's, with the atoms held. The valence electrons relax about the hole. The hole is spherical and has no spin, and the other core electrons are frozen, so there are no multiplets, spin–orbit splittings, satellites or widths. The structures were relaxed beforehand in our DFT code's HSE06. The runs have the one k-point (¼, ¼, ¼). The electron leaves the cell, and the hole's periodic images are removed by this study's own solution of Komsa and Pasquarello's model, with the layers' calculated optical permittivities. That leaves a lone hole at its nearest interface, with the thick layer on each side going on for ever, and with any layer of under 8.5 Å between them as it is. No layer has free carriers. The defect has the lowest form that a search found near its site, from starts that were built by rule or proposed by learned potentials. It's named as it was built, and its bonds show what it became. Only a few of the added and near atoms have a hole. Most near ones were picked for a bond to an added atom or for the largest change of their potential in our DFT code, so they aren't typical. Each charge has the spin that a search for lower electronic states found in our DFT code, and keeps it with the hole. Of the charges that stayed at the defect, those given are up to three that HSE06 has lowest as the Fermi level crosses the gap of Si, with the one at its top, and the neutral one of a bare O vacancy. None under −4 was tried, and those over +4 only for some impurities and added protons. The defect's own images are removed by that model too, with static permittivities, and its cell is lined up with the clean stack at the far atoms. The PAW files are B_GW, H, Hf_sv_GW, O and Si_GW. VASP's warning from BRMIX comes once, as a charged cell's run starts from neutral atoms' densities, and is harmless there. Where mixing didn't settle, a run went on by direct minimisation, and any error from FEXCP is that first try's.", "known_errors": "Against measurements, this study's HSE06 values (r²SCAN's at metals) were off on average by 0.32 eV (28.4%) in 55 shifts of atoms at interfaces or defects (with the right sign in 50 of the 51 of 0.3 eV or more), 0.33 eV (12.1%) in 16 shifts between layers (with the right sign in 16 of the 16 of 0.3 eV or more) and 0.42 eV (42% of a typical shift of 1 eV) in 38 lines counted from another element's or from a metal's Fermi level. Our marks are 25% with nine right signs in ten for each of the first two groups, and 0.5 eV for the third. By those, the first misses. Without GeO₂'s values, whose miss led us to change Ge's PAW file, the first group was 0.29 eV (26.6%) off, and the first misses. 49 more measured values have no calculated one. A measured peak's assignment to a bonding is itself often inferred, and some were measured on another shell, as Ga's and Ge's 3d. Of the shifts in the first two groups, O's 12 were 0.50 eV (32.1%) off; Si's 36 were 0.20 eV (10.8%) off. As a test of the frozen core, HSE06's shifts between gas molecules were set against all-electron ΔSCF in PySCF: B 1s was, in one shift, 0.33 eV (7%) too large; O 1s was, on average over 15 shifts, 0.02 eV (1%) off; Si 2p was, on average over 5 shifts, 0.26 eV (12%) too large. In r²SCAN, a cell of twice the area moved six shifts in three clean stacks by up to 0.04 eV (4% of a shift of 1 eV), and a 4 × 4 mesh of k-points by up to 0.01. A shift between two layers includes this model's interface dipole. Its error can only be judged from the band offsets, which have the functional's own error too. In our DFT code's HSE06 its barrier for holes from Si into amorphous HfO₂, as a mean over its interfaces, is 0.20 eV (8%) under the median of 6 laboratories' measurements, which span 0.6 eV. Over this study's defects the size checks average 0.02, 0.03 and 0.07 eV at charges 0, ±1 and ±2 (about 9, 3 and 6% of the initial-state changes), though far-reaching forms have none. At ±3 and ±4, where few have one, the correction for the defect's images averages 0.4 eV (25%). No higher charge has one, so those are the least sure. ", "conventions": "A shift is positive where the binding energy is higher, and counts from a layer's mean line in the clean stack: O 1s from that of the amorphous HfO₂ and Si 2p from that of the Si. A mean line is that of the layer's regular inner atoms, with their mean initial state and the mean screening of up to three of them. A shift's initial-state part is that of the core's Kohn–Sham level in the ground state, and its final-state part is the rest, which comes from how the hole is screened. Each binding energy is calculated as a difference from the same line in a gas, and put on an absolute scale by the measured B 1s at 202.85 eV in BF₃ (as given in Beach, Lawrence Berkeley Laboratory report LBL-19459, 1985), O 1s at 539.9 eV in H₂O (as given in Huang, J. Chem. Theory Comput., 20, 7990, 2024) and Si 2p at 107.3 eV in SiH₄ (as given in Ozaki, arXiv:1607.05544, 2016). A shift uses no measured value. The valence edge of Si is its bulk's, at the layer's middle in the clean stack, in each functional's own bands, and a crystal's includes spin–orbit coupling. Its distance from this cell's last filled level is our DFT code's, with r²SCAN's for PBEsol. A measurement from the Fermi level is higher by that level's height over the edge. An IAO charge is an atom's charge in our DFT code's intrinsic atomic orbitals, in HSE06, without the hole. Atoms keep their numbers in the clean stack. A depth counts from the plane that divides two layers, which an interface's own atoms can lie on either side of. Interface 1 is the upper (001) face of Si under HfO₂. Interface 2 is the lower (001) face of Si under HfO₂. Added atoms follow the last. A change is an atom's binding energy with the defect, less its own in the clean stack. Places in Å count from the defect's centre, with z across the layers.", "mean_lines_of_the_clean_stack": [{"line": "Si 2p", "layer": "Si", "inner_atoms": 72, "of_which_a_hole_counts_in_the_mean": 1, "shift_eV": "the zero", "Si 2p binding energy from the valence edge of Si, eV": {"HSE06": 99.17, "r²SCAN": 99.31, "PBEsol": 99.63}, "standard_deviation_of_their_initial_state_shifts_in_PBEsol_eV": 0.08, "slope_of_the_layer's_initial_state_shifts_along_z_in_PBEsol_eV_per_nm": 0.1, "part of the line that is screening by the other layers, in the continuum model, eV": 0.02}, {"line": "O 1s", "layer": "amorphous HfO₂", "inner_atoms": 57, "of_which_a_hole_counts_in_the_mean": 3, "shift_eV": "the zero", "O 1s binding energy from the valence edge of Si, eV": {"HSE06": 529.99, "r²SCAN": 530.26, "PBEsol": 530.58}, "standard_deviation_of_their_initial_state_shifts_in_PBEsol_eV": 0.27, "slope_of_the_layer's_initial_state_shifts_along_z_in_PBEsol_eV_per_nm": 0.28, "part of the line that is screening by the other layers, in the continuum model, eV": -0.06}], "the_same_atoms_in_the_clean_stack": [{"atom": "O107", "place": "0.1 Å into the amorphous HfO₂ from interface 1", "bonds_angstrom": {"Si101": 1.66, "Si102": 1.666}, "bond_angles_degrees": [141], "iao_charge": -0.89, "O 1s shift, eV": {"HSE06": 0.99, "r²SCAN": 1.05, "PBEsol": 0.89}, "parts_of_PBEsol's_shift_eV": {"initial_state": 0.81, "final_state": 0.08}}, {"atom": "Si94", "place": "1.9 Å into the Si from interface 1", "bonds_angstrom": {"Si97": 2.313, "Si86": 2.327, "Si102": 2.358, "Si81": 2.361}, "iao_charge": -0.15, "Si 2p shift, eV": {"HSE06": -0.13, "r²SCAN": -0.13, "PBEsol": -0.14}, "parts_of_PBEsol's_shift_eV": {"initial_state": -0.24, "final_state": 0.1}}], "with_the_defect": [{"charge": "0", "net_spin_moment_mu_B": 0, "Fermi levels at which our DFT code's HSE06 has it lowest of the charges that stayed at the defect, in eV over the valence edge of Si where that layer comes nearest, in a gap of 1.13 eV": [0.0, 1.13], "place": "0.9 Å into the Si from interface 1", "new_bonds_angstrom": {"Si93–B238": 2.08, "Si94–B238": 2.08, "O107–B238": 1.36}, "atoms_with_a_hole": [{"atom": "B238", "which": "added", "place": "0.9 Å into the Si from interface 1", "bonds_angstrom": {"O107": 1.36, "Si94": 2.078, "Si93": 2.079}, "bond_angles_degrees": [118, 118, 121], "iao_charge": 0.04, "B 1s binding energy from the valence edge of Si, eV": {"HSE06": 189.81, "r²SCAN": 189.84, "PBEsol": 190.3}}, {"atom": "O107", "which": "bonded to the added B", "place": "0.2 Å into the Si from interface 1", "bonds_angstrom": {"B238": 1.36, "Si101": 1.697}, "bond_angles_degrees": [135], "iao_charge": -0.63, "O 1s shift, eV": {"HSE06": 1.38, "r²SCAN": 1.4, "PBEsol": 1.24}, "parts_of_PBEsol's_shift_eV": {"initial_state": 1.26, "final_state": -0.02}, "change_eV": {"HSE06": 0.38, "r²SCAN": 0.35, "PBEsol": 0.35}, "parts_of_PBEsol's_change_eV": {"initial_state": 0.45, "final_state": -0.1}}, {"atom": "Si94", "which": "bonded to the added B", "place": "1.9 Å into the Si from interface 1", "bonds_angstrom": {"B238": 2.078, "Si97": 2.324, "Si86": 2.344, "Si81": 2.374}, "iao_charge": -0.01, "Si 2p shift, eV": {"HSE06": -0.17, "r²SCAN": -0.18, "PBEsol": -0.18}, "parts_of_PBEsol's_shift_eV": {"initial_state": -0.3, "final_state": 0.12}, "change_eV": {"HSE06": -0.04, "r²SCAN": -0.04, "PBEsol": -0.04}, "parts_of_PBEsol's_change_eV": {"initial_state": -0.05, "final_state": 0.01}}], "near_atoms_angstrom": {"B238": [0.0, 0.0, 0.0], "O107": [-0.75, -0.87, 0.73], "Si94": [1.69, -0.73, -0.96], "Si93": [-0.78, 1.82, -0.64], "Si101": [-1.88, -2.08, 0.38], "Si85": [-2.16, 0.59, -2.18], "Si86": [0.54, -2.06, -2.51], "Si90": [-3.5, -0.78, -0.77], "Si97": [2.82, -2.35, 0.25], "Si95": [-0.77, -3.41, -1.18], "O139": [0.62, -1.18, 3.57], "Si77": [-0.87, -0.68, -3.69], "Si88": [0.54, 3.24, -2.07], "Si103": [-2.28, 3.06, 0.81], "O108": [3.13, -1.67, 1.71], "Si81": [3.27, 0.62, -2.12], "O106": [1.7, -3.48, 0.89]}, "PBEsol's initial-state changes of the near atoms' lines, with no hole, eV": {"O107 1s": 0.45, "Si94 2p": -0.05, "Si93 2p": -0.02, "Si101 2p": 0.17, "Si85 2p": 0.02, "Si86 2p": 0.0, "Si90 2p": -0.01, "Si97 2p": 0.04, "Si95 2p": 0.0, "O139 1s": 0.01, "Si77 2p": -0.02, "Si88 2p": -0.03, "Si103 2p": 0.06, "O108 1s": -0.02, "Si81 2p": -0.03, "O106 1s": -0.01}}], "agreement_of_the_functionals_on_the_changes": {"margin": 0.1, "all methods": {"on_each_atom's_sign": {"agree": 1, "disagree": 0, "too_close_to_tell": 1}, "on_each_pair's_order": {"agree": 1, "disagree": 0}}, "r²SCAN against HSE06": {"on_each_atom's_sign": {"agree": 1, "disagree": 0, "too_close_to_tell": 1}, "on_each_pair's_order": {"agree": 1, "disagree": 0}, "mean_difference": -0.015, "mean_absolute_difference_as_percent_of_the_mean_size": 7.1, "mean_absolute_difference_in_changes_between_atoms_as_percent_of_their_mean_size": 7.1}, "PBEsol against HSE06": {"on_each_atom's_sign": {"agree": 1, "disagree": 0, "too_close_to_tell": 1}, "on_each_pair's_order": {"agree": 1, "disagree": 0}, "mean_difference": -0.015, "mean_absolute_difference_as_percent_of_the_mean_size": 7.1, "mean_absolute_difference_in_changes_between_atoms_as_percent_of_their_mean_size": 7.1}}, "median minutes for one hole on 32 CPUs, with each functional starting from the last one's orbitals": {"PBEsol": 7.0, "r²SCAN": 6.4, "HSE06": 32.0}, "run_times": ["single points of the ground state in VASP, in PBEsol, then r²SCAN, then HSE06, 2 runs (236 to 237 atoms): 3,259 to 4,413 s each on 32 vCPUs (AMD EPYC).", "single points with a core hole in VASP, in PBEsol, then r²SCAN, then HSE06, 9 runs (236 to 237 atoms): 1,819 to 3,751 s each on 32 vCPUs (AMD EPYC, Intel Xeon)."]}